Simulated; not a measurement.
{"material": "amorphous Ga₅₉Sn₄₁ oxide", "family": "amorphous oxide semiconductors", "design": {"base": "Ga", "second": "Sn", "second_percent": 41, "third": null, "third_percent": 0, "fourth": null, "fourth_percent": 0}, "nominal_atomic_percent": {"Ga": 21.81, "O": 63.03, "Sn": 15.16}, "method": "One cell of this glass, which learned potentials quenched from the melt and DFT then relaxed. One cell's values scatter about the glass's. Springs kept the hot anions from pairing. So fast a quench leaves more disorder than a real glass has, and the composition may really crystallise or unmix. VASP then calculated the cells in r²SCAN+rVV10 at one k-point, without spin. A cell counts as relaxed if no force is over 0.15 eV/Å. A learned potential proposes how the ions follow a strain or a field, and directions in which it slides are pinned. That can leave one cell's modulus a fifth too high. The moduli are Voigt's averages, an upper bound. Neighbours are counted within 1.32 times the cation's usual distance to its three nearest anions, and their means are over the cations. The mean bond length averages each kind of bond's median. The formation energy is from the elements' crystals and molecules, whose runs had their own cutoff and k-meshes, with no correction. The electrons' responses are plain r²SCAN's. ε∞ is from our DFT code, by perturbation theory on a 3×3×3 mesh, with the cells as VASP had relaxed them. The ions' part of κ is VASP's, with Born charges from a finite field at one k-point. The spectrum is VASP's, of independent electrons on a 3×3×3 mesh, with the empty bands raised by HSE06's shift. Tauc's line is fitted where α is 30,000 to 200,000 per cm, and no gap is given where it ends well below the cells' lowest transitions. The index is at 633 nm, from our DFT code's ε∞, with that spectrum's dispersion.", "check_against_measurements": {"summary": "Against measurements on dense films and bulk glasses of oxides and oxynitrides, this method's mean error, and its root-mean-square error in a change, were: density 1% low and 5% (45 cases); Young's modulus 18% low and 21% (29 cases); index 1% high and 3% (34 cases); dielectric constant κ 3% low and 37% (76 cases); Tauc gap 13% low and 23% (31 cases, and 1 with no value). Over amorphous materials of all sorts, they were 1% high and 2% for 50 bond lengths, and 1% high and 13% for 53 coordination numbers. No formation energy or thermal conductivity was compared. Those cases had ε∞ from VASP's finite field at one k-point, so the index and κ with our DFT code's ε∞ haven't been compared with measurements.", "properties": {"density": {"bar": "met", "least_change_taken_as_resolved": "12%"}, "Young's modulus": {"bar": "missed, with an error in a change of 21% (23% among films), against a bar of 11% and 64% for predicting no change", "least_change_taken_as_resolved": "26%"}, "refractive index": {"bar": "missed, with an error in a change of 4.1% among films, against a bar of 3.5% and 19% for predicting no change", "least_change_taken_as_resolved": "7%"}, "dielectric constant κ": {"bar": "missed, with an error in a change of 37% (45% among films), against a bar of 15% and 90% for predicting no change", "least_change_taken_as_resolved": "57%"}, "mean bond length": {"bar": "missed, with an error in a change of 2.7% among films, against a bar of 2% and 22% for predicting no change", "least_change_taken_as_resolved": "4%"}, "mean coordination number": {"bar": "missed, with an error in a change of 13% (15% among films), against a bar of 10% and 69% for predicting no change", "least_change_taken_as_resolved": "17%"}}}, "atoms_in_the_cell": {"Ga": 22, "O": 63, "Sn": 15}, "density_g_per_cm3": 5.913, "youngs_modulus_gpa": 104.281, "mean_coordination": 5.135, "mean_bond_length_angstrom": 1.968, "formation_energy_ev_per_atom": -1.871, "static_dielectric_constant": 14.208, "refractive_index": 2.03, "bulk_modulus_gpa": 104.508, "shear_modulus_gpa": 39.095, "electronic_dielectric_constant": 3.962, "hse06_gap_between_levels_at_gamma_ev": 2.872, "failures": [], "structure_from_the_learned_potential": {"cubic_cell_side_angstrom": 10.68, "positions_angstrom": {"Ga": [[0.245, 1.036, 3.031], [0.383, 10.664, 5.955], [8.295, 0.14, 10.224], [10.056, 3.166, 0.211], [1.74, 6.835, 9.457], [5.286, 10.54, 9.301], [10.579, 8.539, 3.838], [4.776, 0.86, 2.974], [6.651, 5.81, 4.639], [6.655, 5.046, 7.791], [8.841, 7.77, 6.402], [4.378, 6.958, 8.33], [2.777, 9.684, 4.33], [4.737, 4.921, 10.258], [10.263, 9.353, 8.454], [3.623, 1.826, 0.551], [2.741, 9.758, 8.204], [0.708, 0.353, 10.607], [2.112, 3.281, 9.366], [4.599, 4.158, 2.417], [0.748, 3.321, 5.314], [3.667, 4.309, 6.453]], "O": [[4.281, 0.135, 7.753], [3.325, 5.44, 2.445], [4.898, 5.612, 7.073], [1.2, 9.896, 9.21], [4.013, 2.406, 2.302], [9.072, 0.518, 3.122], [0.39, 8.784, 6.805], [9.613, 8.279, 2.373], [3.03, 8.503, 2.902], [4.062, 10.666, 1.521], [6.755, 9.335, 3.126], [1.037, 0.138, 1.697], [8.18, 3.521, 3.625], [9.672, 9.539, 10.335], [8.01, 1.619, 5.78], [1.338, 5.621, 7.926], [10.029, 6.36, 6.397], [8.504, 3.732, 8.564], [3.424, 6.149, 9.727], [8.278, 3.511, 0.669], [10.228, 5.622, 1.282], [1.167, 7.337, 4.398], [5.578, 4.322, 3.995], [10.432, 3.396, 6.906], [0.244, 4.684, 4.24], [5.573, 8.273, 7.764], [2.74, 5.738, 5.593], [7.559, 1.296, 8.855], [9.89, 1.418, 10.212], [2.645, 7.85, 7.947], [3.357, 3.688, 10.656], [5.24, 7.024, 4.223], [5.861, 6.364, 9.453], [2.594, 3.065, 5.335], [3.472, 8.428, 5.49], [7.297, 1.084, 0.836], [9.23, 9.141, 5.06], [10.512, 7.019, 9.386], [5.773, 3.883, 8.932], [0.417, 4.019, 9.678], [0.962, 10.021, 4.222], [6.496, 1.425, 3.541], [10.261, 2.726, 2.077], [3.84, 0.477, 4.522], [10.002, 0.385, 7.426], [0.263, 1.6, 4.808], [8.549, 8.761, 7.939], [2.094, 0.129, 6.645], [6.783, 9.637, 9.909], [5.223, 7.631, 1.226], [5.097, 1.5, 10.135], [6.313, 10.181, 5.751], [5.759, 4.17, 0.947], [1.691, 7.828, 0.435], [3.882, 9.358, 9.798], [7.807, 6.177, 3.153], [7.223, 7.304, 5.686], [2.085, 1.573, 10.206], [8.067, 7.408, 0.364], [2.99, 3.1, 7.79], [5.06, 2.769, 6.226], [7.258, 4.59, 6.021], [8.1, 6.195, 8.184]], "Sn": [[3.516, 1.515, 6.413], [1.339, 7.005, 6.413], [3.214, 6.718, 3.891], [8.956, 2.062, 7.532], [10.171, 7.578, 0.622], [6.659, 2.928, 5.037], [7.757, 10.458, 4.468], [9.991, 5.132, 8.11], [7.234, 7.788, 9.185], [3.567, 8.734, 0.99], [7.014, 7.733, 2.053], [8.203, 2.106, 2.244], [5.511, 8.411, 5.752], [9.52, 4.903, 2.946], [6.749, 2.725, 10.192]]}}, "structure_relaxed_by_dft": {"cubic_cell_side_angstrom": 10.667, "positions_angstrom": {"Ga": [[0.259, 1.026, 3.031], [0.369, 10.648, 5.947], [8.279, 0.14, 10.22], [10.056, 3.175, 0.219], [1.732, 6.836, 9.439], [5.287, 10.523, 9.287], [10.559, 8.536, 3.829], [4.789, 0.838, 2.958], [6.642, 5.812, 4.642], [6.67, 5.018, 7.79], [8.84, 7.774, 6.401], [4.376, 6.948, 8.319], [2.779, 9.679, 4.336], [4.73, 4.928, 10.264], [10.255, 9.318, 8.455], [3.596, 1.816, 0.554], [2.746, 9.742, 8.174], [0.698, 0.343, 10.585], [2.108, 3.295, 9.348], [4.579, 4.14, 2.42], [0.755, 3.314, 5.314], [3.681, 4.298, 6.432]], "O": [[4.292, 0.136, 7.729], [3.306, 5.431, 2.434], [4.913, 5.613, 7.049], [1.211, 9.876, 9.192], [3.997, 2.387, 2.314], [9.066, 0.513, 3.107], [0.376, 8.759, 6.787], [9.58, 8.268, 2.37], [3.038, 8.496, 2.902], [4.056, 10.64, 1.503], [6.734, 9.34, 3.114], [1.055, 0.129, 1.689], [8.182, 3.521, 3.622], [9.672, 9.531, 10.349], [7.999, 1.612, 5.777], [1.329, 5.606, 7.913], [10.014, 6.342, 6.377], [8.46, 3.733, 8.527], [3.413, 6.148, 9.723], [8.266, 3.509, 0.657], [10.224, 5.621, 1.28], [1.164, 7.328, 4.383], [5.567, 4.321, 3.996], [10.423, 3.383, 6.913], [0.259, 4.697, 4.248], [5.573, 8.279, 7.766], [2.742, 5.724, 5.582], [7.529, 1.29, 8.846], [9.862, 1.423, 10.195], [2.635, 7.832, 7.925], [3.342, 3.692, 10.659], [5.23, 7.024, 4.209], [5.857, 6.353, 9.451], [2.604, 3.045, 5.312], [3.464, 8.416, 5.503], [7.276, 1.084, 0.85], [9.217, 9.152, 5.057], [10.49, 7.046, 9.357], [5.746, 3.873, 8.925], [0.404, 4.039, 9.661], [0.961, 10.017, 4.205], [6.503, 1.435, 3.532], [10.266, 2.729, 2.079], [3.862, 0.473, 4.523], [9.996, 0.381, 7.439], [0.237, 1.6, 4.813], [8.525, 8.766, 7.941], [2.097, 0.12, 6.616], [6.775, 9.617, 9.926], [5.213, 7.601, 1.218], [5.078, 1.493, 10.125], [6.303, 10.174, 5.746], [5.763, 4.152, 0.961], [1.676, 7.819, 0.445], [3.881, 9.325, 9.773], [7.805, 6.173, 3.156], [7.215, 7.304, 5.691], [2.062, 1.579, 10.176], [8.06, 7.398, 0.367], [2.998, 3.094, 7.775], [5.07, 2.767, 6.215], [7.269, 4.584, 6.012], [8.102, 6.193, 8.182]], "Sn": [[3.526, 1.509, 6.399], [1.338, 6.984, 6.395], [3.204, 6.712, 3.879], [8.938, 2.048, 7.53], [10.161, 7.575, 0.622], [6.661, 2.932, 5.024], [7.743, 10.46, 4.461], [9.969, 5.121, 8.09], [7.223, 7.779, 9.18], [3.555, 8.712, 0.982], [6.999, 7.723, 2.053], [8.206, 2.109, 2.24], [5.501, 8.403, 5.754], [9.522, 4.909, 2.952], [6.721, 2.721, 10.191]]}}, "run_times": ["r²SCAN response to a field in our DFT code, 4 runs (100 to 103 atoms): 27 to 28 s each on one H100."]}